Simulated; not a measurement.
{"formula": "VCr3Mn4", "space_group": "Pmmm", "property": "magnetic ordering temperature, exchange couplings and magnons", "method": {"name": "r²SCAN linear response, with a classical Monte Carlo", "program": "The DFT code and UppASD 6.0.2"}, "notes": ["The spins are turned slightly, with all the electrons free to relax, and the energy is mapped on E = −Σ J e·e over pairs of unit vectors, so a positive J favours parallel spins.", "The Curie–Weiss temperature is much rougher than an ordering temperature, and can have the wrong sign where couplings compete.", "A coupling's neighbours are the number of such pairs that an atom of its first site has, on average.", "An element's sites are numbered as they come in the structure.", "The remaining notes are on the crystal's structure and ground state.", "r²SCAN can give a metal moments that are too large, or that the real one lacks, and can choose the wrong order.", "r²SCAN's large moments on Cr or Mn made several metals' volumes over 5% too large in our tests."], "caution": "Some of these results are doubtful; see the notes after them.", "values": {"curie_temperature_K": 2460, "mean_field_temperature_K": 3150, "curie_weiss_temperature_K": -4510, "model_keeps_the_order": true, "magnon_bandwidth_meV": 919, "spin_wave_stiffness_meV_Å2": 6400, "exchange_stiffness_pJ_per_m": 62, "mean_spins_with_what_they_induce_μB": {"V": 2.41, "Cr1": 3.08, "Cr2": 3.02, "Mn1": 3.45, "Mn2": 3.68, "Mn3": 3.55}, "chief_couplings": [{"pair": "V–Mn3", "distance_Å": 2.6, "neighbours": 4, "spins": "opposed", "J_meV": -120.9}, {"pair": "Cr2–Mn2", "distance_Å": 2.61, "neighbours": 2, "spins": "opposed", "J_meV": -85.4}, {"pair": "V–Mn1", "distance_Å": 2.63, "neighbours": 4, "spins": "opposed", "J_meV": -122.0}, {"pair": "Cr1–Mn2", "distance_Å": 2.63, "neighbours": 4, "spins": "opposed", "J_meV": -84.8}, {"pair": "Cr2–Mn3", "distance_Å": 2.63, "neighbours": 4, "spins": "opposed", "J_meV": -96.8}, {"pair": "Cr2–Mn1", "distance_Å": 2.64, "neighbours": 2, "spins": "opposed", "J_meV": -106.7}, {"pair": "Cr1–Mn3", "distance_Å": 2.65, "neighbours": 4, "spins": "opposed", "J_meV": -90.0}]}, "structure": {"cell": {"a": 3.05, "b": 4.277, "c": 8.555}, "sites": [["V", "1a", 0, 0, 0], ["Cr", "1c", 0, 0, 0.5], ["Cr", "2r", 0, 0.5, 0.2522], ["Mn", "1f", 0.5, 0.5, 0], ["Mn", "1h", 0.5, 0.5, 0.5], ["Mn", "2s", 0.5, 0, 0.2469]], "relaxed_in": "r²SCAN", "starting_structure": "a calculated one from the Alexandria database"}, "ground_state": {"method": "r²SCAN", "program": "dft", "energy_above_hull_meV_per_atom": 0, "magnetic_order": "ferrimagnetic"}, "notes_on_the_results": {"notes": ["Its ordering temperature is far above any that has been measured, so it is probably much too high.", "In this calculation it is a metal.", "All of one atom's couplings add up to: V +1090, Cr1 +876, Cr2 +909, Mn1 +749, Mn2 +502, Mn3 +637 meV. In such a sum each counts as positive where it favours this order. The model fades them out between 12 and 24 Å, and each sum is of the faded ones, though the chief couplings are given whole. In the model, parallel spins lie 981 meV per spin above this order, with the structure held.", "In the model this order is stable against every small turn, so no spiral, canting or other order lies lower.", "Couplings that oppose this order cancel 31% of those that favour it. The Monte Carlo's figure is sensitive to errors in that share. In a ferrimagnet the Curie–Weiss temperature describes only the susceptibility far above the transition, and says little about the transition itself.", "The magnons are from linear spin-wave theory without anisotropy. The higher magnons would be broadened by the electrons' spin flips.", "The response is on a k-mesh of 768 points, with a smearing of 0.1 eV.", "A metal's distant couplings converge slowly. In our test on 142 metals of up to 16 atoms, by the force theorem, a k-mesh 1.5 times as fine, with the couplings faded out by 36 Å, changed the mean-field temperature by a median 1%. It changed those stiffnesses and magnon speeds that we would give as values by a median 3%, and one in ten by over 14%, and it reversed the order's stability against small turns in 9 of the metals."]}, "run_times": {"this_property": ["r²SCAN single point (8 atoms, 140 k-points, spin-polarised, light settings): 10 s on 4 vCPUs (AMD EPYC).", "r²SCAN single point with exchange couplings (8 atoms, 768 k-points, spin-polarised): 12 min on 8 vCPUs (Intel Xeon).", "UppASD, classical Heisenberg Monte Carlo temperature scan with the model's ground state and spin waves (8 spins and 16,704 couplings per cell, supercells of some thousands of spins): 16 min on 4 vCPUs (AMD EPYC).", "Together these used 2.8 vCPU-hours."]}}